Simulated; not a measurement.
{"step": "MoO(OH)* → MoO2* + H*", "face": "Mo₃Si(110)", "about": "Part of a network of reactions for the thermal atomic layer deposition of Mo3Si on itself. The slab was cut from the crystal at rev-vdW-DF2's lattice (a = 4.891 Å), and is 6.7 Å thick, with its lowest 44% of atoms held and Si outermost. In rev-vdW-DF2 it had the lowest surface energy of 15 endings of 5 low-index faces that aren't polar, each in its smallest cell, at chemical potentials midway between those of the film's equilibria with its two neighbouring solids. In rev-vdW-DF2's tests of this slab with Cl, CO and an adatom, a finer k-mesh than the energies' moved an energy of adsorption by up to 0.008 eV (0.5%), a wider cell (where the site was the same) by 0.005 eV (0.3%), and more held layers by 0.05 eV (3.1%), where the percentages are of those energies' mean size.", "method": "Plane-wave PAW DFT in our DFT code. rev-vdW-DF2 made the structures and vibrations, from starts that learned potentials proposed, and r²SCAN+rVV10, optB88-vdW and RPBE are single points on those structures. optB88-vdW is close kin to rev-vdW-DF2, so their agreement shows little, and RPBE has no dispersion, so it binds large fragments too weakly. A star marks what is adsorbed. Each fragment is alone in its cell on a clean face, where a film that grows is crowded and rough. Energies are electronic, with no zero-point energy unless they say so. The slab is Mo48Si24, with its lowest 32 atoms held, in a cell of 1.35 nm² by 22.5 Å, with a dipole correction. Its k-mesh is 2×2 shifted for structures and 3×3 shifted for energies, which are extrapolated from a Gaussian smearing of 0.2 eV. Each energy had a search for lower electronic states. rev-vdW-DF2's also tested for a magnet, and the other methods have spin only where it found one. Wavenumbers are with the slab held still, so by the reduced mass the stretch of a bond to one of its atoms is too low, by up to about half where that atom is much the lighter. Reactants and products are each at their lowest found, and apart, from runs that aren't among those timed here. Atoms count as bonded within 1.22 times the sum of their covalent radii plus 0.1 Å, and hollows of different stacking aren't told apart.", "search": "The learned potential PET-MAD began 18 scans and 40 guesses with the bonds half made, and refined the lowest, which it also tried at 24 other places. Another learned potential climbed from 32 copies of the lowest tops. DFT tried 4 of the lowest paths, and a lower one may exist. Moves between sites and conformers are taken to be faster than the step. One calculator jumped between all these structures, which is the likely cause of any warning on its trajectory's energy.", "known_errors": ["Against 15 barriers of small molecules on Ru, Rh, Ir and NiAl, derived from measurements (three are those of functionals that match molecular beams, one of them RPBE), the mean absolute error was 0.41 eV (46% of the mean size) in rev-vdW-DF2, 0.50 (55%) in r²SCAN+rVV10, 0.35 (39%) in optB88-vdW and 0.16 (18%) in RPBE. On average rev-vdW-DF2 put the 7 from the gas 0.56 eV (77%) too low, the 5 splittings on the surface 0.29 eV (31%) too low and the 3 recombinations 0.28 eV (22%) too high. In rev-vdW-DF2, 29 differences between them of over 0.2 eV (0.87 on average) were 58% off, and 86% had the right sign. So rev-vdW-DF2 missed our pass mark (0.2 eV and 25%, with differences under 50% off and 85% right in sign). RPBE met it. Trends between faces are barely tested. No measured case had a halogen, a precursor or a large ligand, or was on Mo or a silicide.", "In all 26 whole reactions that were checked against tabulated enthalpies (of metal halides, carbonyls and RuO₄), all four methods put the way from the gaseous precursor to the film too far uphill, by a mean 1.6 to 1.9 eV a molecule (47% to 57% of the mean size). Their spread doesn't show this error, and how it's shared among the steps is unknown.", "A random 162 steps were searched again on PET-MAD alone, about three times as hard and from another seed. In rev-vdW-DF2 its top was over 0.1 eV lower (about 14% of a typical barrier) in 24, and that much higher in 11. Only 10 of the lower ones were converged saddles that lead to the products, and those were at most 0.5 eV lower.", "As a test of the program alone, VASP made r²SCAN+rVV10 single points on the same structures for 1099 steps of smaller fragments without spin. Its barriers differed from our DFT code's by a mean 0.004 eV (0.6% of their mean size), and by at most 0.03."], "outcome": "The top is a saddle that was converged on DFT's forces, with a negative curvature along its mode. DFT relaxations from its two sides gave the structures before and after it. Those could stop at 0.05 eV/Å, so either may be a shelf and no true minimum.", "top_above_the_reactants_eV": {"rev-vdW-DF2": 0.92, "r²SCAN+rVV10": 1.03, "optB88-vdW": 0.97, "RPBE": 1.04, "range": "0.12 eV, 12% of their mean size (0.11 eV without RPBE)"}, "reaction_energy_eV": {"rev-vdW-DF2": -0.29, "r²SCAN+rVV10": -0.29, "optB88-vdW": -0.28, "RPBE": -0.25, "range": "0.04 eV, 14% of their mean size (0.01 eV without RPBE)", "signs": "agree"}, "rates": {"about": "By transition-state theory, at kT/h over the highest in free energy of the top and the two sides, with no tunnelling, diffusion or count of equivalent paths. Where two fragments meet, a constant is per site, and is to be multiplied by both coverages. The adsorbate's atoms vibrate harmonically on a rigid slab, with imaginary modes and those under 50 cm⁻¹ raised to that, which understates the entropy of what is loosely bound.", "°C": [200, 300, 400], "forward": {"rev-vdW-DF2_zero_point_change_to_the_top_eV": -0.2, "rev-vdW-DF2_prefactor_over_the_top_at_300_°C_per_s": "6.0e+12", "log10_rate_constant_per_s": {"rev-vdW-DF2": [5.1, 6.5, 7.5], "r²SCAN+rVV10": [3.9, 5.5, 6.6], "optB88-vdW": [4.5, 6.0, 7.0], "RPBE": [3.8, 5.4, 6.5], "range": [1.3, 1.1, 1.0], "range_without_RPBE": [1.2, 1.0, 0.9]}}, "backward": {"rev-vdW-DF2_zero_point_change_to_the_top_eV": -0.1, "rev-vdW-DF2_prefactor_over_the_top_at_300_°C_per_s": "1.2e+13", "log10_rate_constant_per_s": {"rev-vdW-DF2": [1.2, 3.3, 4.8], "r²SCAN+rVV10": [-0.1, 2.3, 4.0], "optB88-vdW": [0.7, 2.9, 4.5], "RPBE": [0.3, 2.6, 4.2], "range": [1.3, 1.0, 0.8], "range_without_RPBE": [1.3, 1.0, 0.8]}}}, "in_rev-vdW-DF2": {"apart": {"MoO(OH)*": "Mo to 3 Mo and 3 Si; O to 1 Si (×2)", "MoO2*": "Mo to 3 Mo and 3 Si; O to 1 Si (×2)", "H*": "H to 3 Mo"}, "along_the_path": {"before": {"eV_against_the_top_on_the_structures_mesh": -0.92, "parting_O2–H3_Å": 0.98, "bonded": "Mo to 3 Mo and 3 Si; O to 1 Si (×2)"}, "top": {"eV_against_the_top_on_the_structures_mesh": 0.0, "parting_O2–H3_Å": 1.37, "bonded": "Mo to 3 Mo and 3 Si; O to 1 Si (×2)"}, "after": {"eV_against_the_top_on_the_structures_mesh": -1.22, "parting_O2–H3_Å": 2.63, "bonded": "Mo to 3 Mo and 3 Si; O to 1 Si (×2); H to 3 Mo"}}, "at_the_top": {"bonds_to_the_slab_Å": {"Mo1–Mo(s)": [2.41, 2.82, 2.92], "Mo1–Si(s)": [2.58, 2.71, 2.9], "O2–Si(s)": [1.75], "O4–Si(s)": [1.71]}, "own_bonds_Å": {"Mo1–O2": 2.1, "Mo1–O4": 1.92}, "bader_charge_e": -1.65, "bader_charges_e": {"Mo1": 0.87, "O2": -1.31, "H3": 0.1, "O4": -1.31}, "work_function_eV": {"clean": 4.7, "with_it": 4.86}, "d_band_centre_of_the_bonded_atoms_when_clean_eV": -0.36, "largest_move_of_a_slab_atom_Å": 0.21, "wavenumbers_cm-1": "1462i 137 154 189 209 238 403 473 539 614 664 862", "structure_Å": "Mo1 0.00 0.00 0.91; O2 -1.74 1.12 1.28; H3 -2.63 0.68 0.32; O4 1.66 -0.65 1.64; Mo(s) 0.54 -1.23 -1.57; Mo(s) -1.50 0.18 -1.60; Mo(s) 0.94 1.56 -0.67; Si(s) -1.42 2.42 0.16; Si(s) 2.57 -0.49 0.20; Si(s) -1.49 -1.93 0.07"}}, "run_times": ["a search for a fragment's poses with the learned potential PET-MAD (76 atoms): 322 s on 16 vCPUs (Intel Xeon).", "a search for a step's saddles with the learned potential PET-MAD (76 atoms): 563 s on 16 vCPUs (AMD EPYC).", "rev-vdW-DF2 search for a saddle and its ends in our DFT code, with the learned potential PET-MAD choosing the steps, 2 runs (76 atoms): 464 to 901 s each on 16 vCPUs (AMD EPYC).", "rev-vdW-DF2 relaxation of a slab in our DFT code (72 atoms): 31 s on 16 vCPUs (AMD EPYC).", "rev-vdW-DF2 single point on a slab in our DFT code, with a search for lower electronic states, 3 runs (72 to 76 atoms): 19 to 459 s each on 16 vCPUs (AMD EPYC).", "r²SCAN+rVV10 single point on a slab in our DFT code, with a search for lower electronic states, 2 runs (72 to 76 atoms): 95 to 164 s each on 16 vCPUs (AMD EPYC).", "optB88-vdW single point on a slab in our DFT code, with a search for lower electronic states, 2 runs (72 to 76 atoms): 30 to 73 s each on 16 vCPUs (AMD EPYC).", "RPBE single point on a slab in our DFT code, with a search for lower electronic states, 2 runs (72 to 76 atoms): 39 to 54 s each on 16 vCPUs (AMD EPYC).", "searches for saddles and their ends with a learned potential, and not DFT (76 atoms): 13 s on one shared H100.", "rev-vdW-DF2 force constants of an adsorbate by finite differences in our DFT code (76 atoms): 480 s on 16 vCPUs (AMD EPYC)."]}